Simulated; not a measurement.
{"formula": "EuPaP2", "space_group": "R-3m", "property": "magnetic ground state among collinear orders", "method": {"name": "r²SCAN", "program": "dft", "known_error": "On compounds whose moments are Eu's in our tests, it told rightly whether a magnet has a net moment or is an antiferromagnet in 40 of 65, gave a net moment to 25 of the 51 antiferromagnets, and gave moments to all 6 that have no magnetic order. Its competing phases and elements may have used any of our builds. Put on one zero, their energies agreed within 0.13 meV per atom in nine of ten, but about one magnetic run in fifty ended in another state."}, "notes": ["The moments are spins alone, and a site's is that within a sphere whose radius is about 0.4 of its atom's shortest bond.", "The values with spin–orbit coupling rest on a further run, with no atom moved and the spins started along c. All the others leave it out.", "Few compounds of Pa have been made, so a missing competing phase is likelier than usual.", "r²SCAN can make the volume of a compound of divalent Eu 5% too small.", "r²SCAN can choose the wrong magnetic order in a metal."], "caution": "Some of these results are doubtful; see the notes after them.", "structure": {"cell": {"a": 4.072, "c": 20.129}, "sites": [["Eu", "3a", 0, 0, 0], ["Pa", "3b", 0, 0, 0.5], ["P", "6c", 0, 0, 0.2428]], "relaxed_in": "r²SCAN", "starting_structure": "a calculated one from the Alexandria database"}, "values": {"magnetic_order": "antiferromagnetic", "kind_of_order_is_decided_in_this_method": true, "net_moment_μB_per_formula_unit": 0.0, "site_moments_μB": {"Eu": [6.69, -6.69], "P": [0.03, -0.03]}, "with_spin_orbit": {"sizes_of_spin_moments_μB": {"Eu": 6.65}}, "without_it_on_the_same_k_points": {"sizes_of_spin_moments_μB": {"Eu": 6.69}}, "list_of_orders": [{"order": "the ground state's order (spins opposed in none of the Eu–Eu pairs at 4.07 Å, none at 7.05 Å and all at 7.11 Å)", "energy_meV_per_magnetic_atom": -9.6}, {"order": "spins opposed in 2/3 of the Eu–Eu pairs at 4.07 Å, 1/3 at 7.05 Å and 1/3 at 7.11 Å", "energy_meV_per_magnetic_atom": -5.1}, {"order": "spins opposed in 2/3 of the Eu–Eu pairs at 4.07 Å, 1/3 at 7.05 Å and 2/3 at 7.11 Å", "energy_meV_per_magnetic_atom": -2.6}, {"order": "spins opposed in 2/3 of the Eu–Eu pairs at 4.07 Å, 2/3 at 7.05 Å and 2/3 at 7.11 Å", "energy_meV_per_magnetic_atom": -2.0}, {"order": "parallel spins", "energy_meV_per_magnetic_atom": 0}]}, "ground_state": {"method": "r²SCAN", "program": "dft", "energy_above_hull_meV_per_atom": 6}, "notes_on_the_results": {"notes": ["By their coarse meshes of k-points, the list's energies can be several meV off.", "Spins are parallel out to 7.05 Å, and opposed in all of the Eu–Eu pairs at 7.11 Å and in none at 8.14 Å. The spins form alternating (001) layers, 6.7 Å apart.", "This is the lowest state found from six collinear starts. The list's distances and energies, per Eu, are from rougher runs with fewer k-points, on the structure relaxed from parallel spins. With the full k-points, and relaxed only where that promised a gain, this state lies 11.2 meV per Eu below parallel spins. Relaxing this order promised next to no gain, so its structure is the one to which the parallel start relaxed. The list leaves out further states, from +0.8 up.", "r²SCAN puts europium's filled 4f states too high, which often closes a gap. In that functional the crystal's electrons nearly fill whole bands, so the real one may well be a semiconductor. DFT can miss strong correlation in the 5f bands of protactinium, so the real states at the Fermi level may be quite different.", "Spin–orbit coupling takes the ground state's density of states at the Fermi level from 0.87 to 1.14 per eV per atom. So large a change may come from a sharp peak, and is then unreliable."]}}